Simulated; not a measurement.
{"formula": "CsEuMgS3", "space_group": "Cmcm", "property": "magnetic ground state among collinear orders", "method": {"name": "r²SCAN+rVV10", "program": "dft", "known_error": "On compounds whose moments are Eu's in our tests, it told rightly whether a magnet has a net moment or is an antiferromagnet in 40 of 65, gave a net moment to 25 of the 51 antiferromagnets, and gave moments to all 6 that have no magnetic order. Its competing phases and elements may have used any of our builds. Put on one zero, their energies agreed within 0.13 meV per atom in nine of ten, but about one magnetic run in fifty ended in another state."}, "notes": ["The moments are spins alone, and a site's is that within a sphere whose radius is about 0.4 of its atom's shortest bond.", "A label such as S1 counts that element's sites, in the structure's order.", "The polarisation is averaged over about 0.1 eV.", "r²SCAN can make the volume of a compound of divalent Eu 5% too small. It also binds trivalent Eu too weakly, by about 0.6 eV for each Eu atom beyond its usual error, in our test against measurement."], "caution": "Some of these results are doubtful; see the notes after them.", "values": {"magnetic_order": "ferromagnetic", "kind_of_order_is_decided_in_this_method": false, "net_moment_μB_per_formula_unit": 6.0, "magnetisation_T": 0.4, "site_moments_μB": {"Eu": 6.31, "S1": -0.05, "S2": -0.13}, "spin_polarisation_at_fermi_level_percent": 100, "whole_band_gap_of_the_insulating_spin_eV": 3.87, "list_of_orders": [{"order": "spins opposed in none of the Eu–Eu pairs at 4.21 Å, none at 5.52 Å and all at 7.80 Å", "energy_meV_per_magnetic_atom": -0.1}, {"order": "parallel spins", "energy_meV_per_magnetic_atom": 0}, {"order": "spins opposed in none of the Eu–Eu pairs at 4.21 Å, half at 5.52 Å and none at 7.80 Å", "energy_meV_per_magnetic_atom": 1.7}, {"order": "spins opposed in none of the Eu–Eu pairs at 4.21 Å, half at 5.52 Å and all at 7.80 Å", "energy_meV_per_magnetic_atom": 1.7}, {"order": "spins opposed in none of the Eu–Eu pairs at 4.21 Å, all at 5.52 Å and all at 7.80 Å", "energy_meV_per_magnetic_atom": 3.6}]}, "structure": {"cell": {"a": 4.212, "b": 15.012, "c": 11.037}, "sites": [["Cs", "4c", 0, 0.2614, 0.25], ["Eu", "4a", 0, 0, 0], ["Mg", "4c", 0, 0.5369, 0.25], ["S", "4c", 0, 0.9505, 0.25], ["S", "8f", 0, 0.3844, 0.5594]], "relaxed_in": "r²SCAN+rVV10", "starting_structure": "a calculated one from the Alexandria database"}, "ground_state": {"method": "r²SCAN+rVV10", "program": "dft", "energy_above_hull_meV_per_atom": 63}, "notes_on_the_results": {"notes": ["By their coarse meshes of k-points, the list's energies can be several meV off.", "Its Eu has a moment of about 6 μB, which marks it as trivalent, or nearly so. The real trivalent ion has no moment in its ground state, since its orbital moment, which is left out here, cancels its spin. r²SCAN+rVV10 also puts its one empty majority-spin 4f level at or just above the Fermi level, which closes any real gap or makes it far too narrow.", "The magnetic order is undecided, since the lowest states are too close to rank with confidence. One of them has opposed spins and no net moment, and the values are for another. The pairs that S bridges at over 140° are Eu–S–Eu at 5.52 Å (150°).", "No state is clearly lower than this one, of those found from nine collinear starts. The list's distances and energies, per Eu, are from rougher runs with fewer k-points, on the structure relaxed from parallel spins. With the full k-points, and relaxed only where that promised a gain, the best other state lies 0.1 meV per Eu lower. That is so slight that parallel spins are shown by convention. The list leaves out further states, from +3.7 up.", "It is a half-metal, with its gap in the minority spin. r²SCAN puts europium's filled 4f states too high, which often closes a gap, and then makes its magnetic order and spin polarisation unreliable. In that functional the crystal's electrons nearly fill whole bands, so the real one may well be a semiconductor.", "r²SCAN+rVV10 can choose the wrong magnetic order in a metal."]}}